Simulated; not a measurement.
{"material": "amorphous Ti₅₈Nb₂₅Si₁₇", "family": "amorphous metals", "design": {"base": "Ti", "second": "Nb", "second_percent": 25, "third": "Si", "third_percent": 17, "fourth": null, "fourth_percent": 0}, "nominal_atomic_percent": {"Nb": 25.0, "Si": 17.0, "Ti": 58.0}, "method": "One cell of this glass, which learned potentials quenched from the melt and DFT then relaxed. One cell's values scatter about the glass's. So fast a quench leaves more disorder than a real glass has, and the composition may really crystallise or unmix. VASP then calculated the cells in r²SCAN at one k-point, without spin. A cell counts as relaxed if no force is over 0.15 eV/Å. For the moduli, our DFT code relaxed the atoms of this cell further, to a tolerance of 0.01 eV/Å, in r²SCAN at one k-point, at VASP's volume and with spin treated as in VASP. Atoms moved by up to 0.17 Å, so the moduli are of a slightly different structure from the other values'. Our DFT code then relaxed the atoms again under each of six strains, at ±1%. A cell gives no moduli if an atom then moves by over 0.15 Å. One k-point is coarse for a metal, so a finer mesh could move the moduli either way. The moduli are Voigt's averages, an upper bound. Neighbours are counted within the mean of their solid-angle shells, and their means are over the atoms. The mean bond length averages each kind of bond's median. The formation energy is from the elements' crystals and molecules, whose runs had their own cutoff and k-meshes, with no correction.", "check_against_measurements": {"summary": "Against measurements on amorphous metals, this method's mean error, and its root-mean-square error in a change, were: density 3% high and 9% (31 cases); Young's modulus 9% low and 17% (58 cases, and 2 with no value). Over amorphous materials of all sorts, they were 1% high and 2% for 50 bond lengths, and 1% high and 13% for 53 coordination numbers. No formation energy or thermal conductivity was compared. Magnetisations were compared almost only for alloys rich in Fe, Co and Ni. The spins start parallel, so a dilute alloy can keep a moment here and really be no ferromagnet, as Co₄₅Y₅₅ did, with 0.12 T. Moduli for which DFT relaxed the atoms under strain, as here, weren't compared with measurements. In those that were, a learned potential proposed how the atoms shift, which relaxes them less fully, and so gives stiffer values. So this record's method is probably further below measured moduli, on average, than that comparison shows.", "properties": {"density": {"bar": "missed, with an error in a change of 9%, against a bar of 5.5% and 80% for predicting no change", "least_change_taken_as_resolved": "10%"}, "Young's modulus": {"bar": "unchecked", "least_change_taken_as_resolved": "22%"}}}, "atoms_in_the_cell": {"Nb": 26, "Si": 17, "Ti": 59}, "density_g_per_cm3": 5.541, "youngs_modulus_gpa": 117.168, "mean_coordination": 12.059, "mean_bond_length_angstrom": 2.889, "formation_energy_ev_per_atom": -0.182, "bulk_modulus_gpa": 135.296, "shear_modulus_gpa": 43.214, "failures": [], "structure_from_the_learned_potential": {"cubic_cell_side_angstrom": 11.988, "positions_angstrom": {"Nb": [[6.255, 7.81, 2.089], [0.772, 3.925, 5.067], [1.55, 7.979, 2.666], [11.485, 4.501, 7.642], [8.273, 6.347, 3.978], [3.427, 7.504, 7.168], [11.779, 0.345, 1.805], [5.283, 6.991, 11.109], [9.611, 11.2, 3.212], [7.345, 8.851, 10.8], [3.415, 2.205, 5.725], [7.857, 5.406, 7.233], [8.894, 1.229, 5.22], [10.52, 9.386, 10.062], [10.814, 9.048, 7.146], [11.032, 2.851, 11.909], [5.497, 11.24, 10.413], [8.408, 10.66, 5.821], [2.24, 0.177, 9.545], [6.649, 3.712, 10.03], [1.082, 6.989, 5.273], [11.086, 0.269, 10.885], [6.734, 1.278, 11.704], [4.217, 4.53, 11.237], [3.768, 3.226, 8.88], [2.152, 10.821, 2.136]], "Si": [[8.532, 9.518, 8.392], [7.423, 6.256, 9.78], [2.939, 3.35, 1.134], [8.878, 1.93, 10.047], [1.873, 11.983, 6.607], [8.074, 4.058, 2.646], [3.217, 11.003, 11.715], [11.599, 9.691, 2.234], [7.972, 9.06, 3.749], [2.951, 8.96, 4.948], [10.976, 2.218, 6.49], [5.102, 1.587, 3.712], [9.188, 0.572, 0.832], [0.61, 6.885, 7.85], [5.153, 9.434, 0.261], [1.845, 5.455, 3.129], [5.939, 5.345, 3.124]], "Ti": [[4.843, 0.096, 1.548], [7.145, 5.614, 0.63], [1.286, 5.469, 0.531], [10.102, 2.335, 2.668], [0.609, 3.276, 2.295], [7.298, 10.588, 1.257], [11.164, 11.597, 6.084], [6.233, 7.985, 8.127], [8.358, 11.304, 10.435], [0.856, 10.421, 4.435], [6.801, 1.151, 8.669], [6.363, 10.633, 7.753], [3.881, 6.828, 4.078], [2.669, 1.5, 2.912], [10.151, 5.044, 1.221], [10.558, 8.586, 4.41], [4.29, 9.377, 2.755], [1.102, 8.516, 9.74], [3.781, 10.187, 7.288], [5.584, 3.164, 1.559], [2.771, 8.15, 0.201], [3.718, 11.503, 4.692], [1.593, 1.144, 0.242], [7.473, 1.353, 2.665], [1.382, 2.326, 7.543], [9.485, 0.119, 8.051], [4.257, 0.742, 7.932], [11.269, 2.244, 9.11], [8.38, 3.145, 0.378], [9.79, 3.924, 4.858], [9.336, 7.886, 1.907], [3.892, 9.051, 9.804], [4.002, 5.858, 1.567], [10.408, 6.315, 5.991], [9.879, 10.074, 0.396], [1.386, 9.352, 6.997], [11.307, 5.962, 3.308], [9.409, 4.501, 9.925], [4.059, 1.641, 11.142], [6.808, 3.408, 4.764], [9.404, 6.945, 11.375], [5.054, 5.668, 8.581], [5.601, 8.909, 5.278], [2.494, 6.137, 9.774], [5.724, 6.0, 5.788], [0.764, 10.307, 11.742], [2.753, 4.908, 6.861], [8.264, 7.993, 6.257], [1.511, 3.401, 10.506], [8.708, 2.957, 7.542], [0.45, 1.25, 4.534], [5.733, 3.375, 7.174], [6.138, 0.784, 5.974], [9.675, 7.067, 8.687], [11.779, 7.799, 0.372], [11.754, 5.764, 10.235], [0.125, 11.201, 8.626], [6.397, 11.13, 3.797], [3.846, 4.014, 3.895]]}}, "structure_relaxed_by_dft": {"cubic_cell_side_angstrom": 11.966, "positions_angstrom": {"Nb": [[6.336, 7.731, 2.024], [0.814, 3.839, 5.211], [1.444, 7.85, 2.593], [11.957, 4.617, 7.735], [8.303, 6.265, 3.995], [3.858, 7.833, 6.926], [11.731, 0.224, 1.837], [5.3, 6.875, 11.072], [9.532, 11.124, 3.213], [7.335, 8.788, 10.702], [3.507, 1.94, 5.83], [7.771, 5.351, 7.143], [8.701, 1.314, 5.467], [10.61, 9.387, 9.873], [10.745, 9.2, 7.074], [10.939, 2.678, 0.051], [5.413, 11.299, 10.415], [8.3, 10.682, 5.825], [2.309, 0.461, 9.94], [6.448, 3.534, 10.02], [1.076, 6.972, 5.543], [11.174, 0.191, 10.765], [6.706, 1.212, 11.533], [3.665, 4.899, 11.226], [2.949, 3.724, 8.843], [2.157, 10.642, 2.225]], "Si": [[8.489, 9.557, 8.36], [7.387, 6.026, 9.759], [2.898, 3.418, 1.266], [9.018, 1.902, 10.031], [1.734, 11.885, 6.008], [8.089, 3.966, 2.669], [3.117, 10.52, 11.615], [11.416, 9.519, 2.225], [7.946, 8.973, 3.761], [2.778, 8.885, 4.624], [11.026, 2.226, 6.612], [5.044, 1.456, 3.634], [9.203, 0.483, 0.775], [0.133, 7.285, 8.1], [5.168, 9.306, 0.112], [1.887, 5.464, 3.449], [5.962, 5.271, 3.085]], "Ti": [[4.73, 11.957, 1.415], [7.08, 5.441, 0.621], [1.047, 5.522, 0.875], [10.047, 2.195, 2.659], [0.597, 3.316, 2.446], [7.272, 10.555, 1.15], [11.001, 11.618, 5.851], [6.438, 7.85, 8.139], [8.367, 11.287, 10.345], [0.619, 10.276, 4.342], [7.241, 1.061, 8.297], [6.171, 10.506, 7.77], [3.994, 6.791, 4.09], [2.6, 1.412, 2.966], [10.147, 4.929, 1.263], [10.475, 8.495, 4.488], [4.292, 9.16, 2.548], [1.468, 9.147, 9.636], [3.451, 11.226, 7.741], [5.54, 3.116, 1.556], [2.602, 7.851, 11.871], [3.735, 11.298, 4.552], [1.764, 0.99, 0.396], [7.462, 1.252, 2.657], [1.46, 1.914, 7.527], [9.769, 0.145, 8.08], [4.656, 1.504, 8.577], [11.453, 2.439, 9.226], [8.329, 3.019, 0.394], [9.849, 3.824, 4.849], [9.357, 7.727, 1.943], [4.175, 8.931, 9.567], [3.951, 5.918, 1.656], [10.347, 6.237, 6.119], [9.778, 9.936, 0.333], [1.579, 9.365, 6.874], [11.326, 5.891, 3.455], [9.49, 4.488, 10.136], [4.111, 2.089, 11.25], [6.747, 3.263, 4.692], [9.304, 6.87, 11.391], [4.987, 5.598, 8.498], [5.562, 9.012, 5.166], [2.423, 6.521, 8.966], [5.771, 5.991, 5.764], [0.634, 10.241, 11.953], [3.188, 4.873, 6.417], [8.245, 7.966, 6.243], [1.38, 3.374, 10.95], [8.994, 3.199, 7.704], [0.246, 1.296, 4.448], [5.834, 3.333, 7.117], [5.869, 0.637, 5.99], [9.5, 7.044, 8.732], [11.714, 7.821, 0.203], [11.93, 5.799, 10.259], [0.451, 11.404, 8.328], [6.365, 11.035, 3.673], [3.866, 3.906, 3.88]]}}, "run_times": ["tight r²SCAN relaxation in our DFT code, 6 runs (98 to 102 atoms): 28 to 82 s each on 16 vCPUs (AMD EPYC, Intel Xeon).", "r²SCAN relaxations in our DFT code at a strain of each sign, 23 runs (98 to 102 atoms): 52 to 139 s each on 16 vCPUs (AMD EPYC, Intel Xeon)."]}